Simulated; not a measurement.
{"formula": "LiFeInF6", "space_group": "P4_2nm", "property": "effective masses", "method": {"name": "r²SCAN+U without spin–orbit coupling or phonons, as the bare bands' conductivity masses, averaged over each edge's carriers at 300 K", "program": "The DFT code and BoltzTraP2 26.3.1"}, "notes": ["A carrier's mass is the harmonic mean over directions.", "The distance to the next band is the least at one k-point, among the states within 0.1 eV of the edge.", "The masses are averaged over magnetic domains.", "Spin–orbit coupling on its heavy atoms can change the masses markedly.", "The moments are held in their order, which a real crystal may have lost at 300 K. Another order, even of nearly the same energy, can halve or double a heavy mass.", "Values are capped at 50 mₑ. A heavier mass is only rough, and the interpolation's noise can make it far too light.", "These masses can depend strongly on the U, and with the same U two codes differed by a quarter in one of our tests. Real carriers in such a crystal may hop as small polarons, which are left out.", "The remaining notes are on the crystal's structure and ground state.", "In our tests on five chlorides and bromides, the gap in r²SCAN with a U was up to 1.5 eV too narrow. We have tested no fluoride, whose gap may be several eV too narrow.", "r²SCAN+U can choose the wrong magnetic order, or give one to a crystal that really has none."], "caution": "Some of these results are doubtful; see the notes after them.", "values": {"electron_mass_mₑ": 0.6, "electron_masses_by_direction_mₑ": {"in the ab plane": 0.62, "along c": 0.58}, "electron_density_of_states_mass_mₑ": 0.6, "effective_density_of_conduction_states_at_300_K_per_cm3": 1.2e+19, "distance_to_the_next_conduction_band_of_its_spin_eV": 1.15, "hole_mass_mₑ": "over 50", "hole_masses_by_direction_mₑ": {"in the ab plane": "over 50", "along c": 37}, "hole_density_of_states_mass_mₑ": 31, "effective_density_of_valence_states_at_300_K_per_cm3": 4.3e+21, "distance_to_the_next_valence_band_of_its_spin_eV": 0.0}, "structure": {"cell": {"a": 4.762, "c": 9.668}, "sites": [["Li", "2a", 0, 0, 0], ["Fe", "2a", 0, 0, 0.3302], ["In", "2a", 0, 0, 0.6626], ["F", "4c", 0.1934, 0.1934, 0.1602], ["F", "4c", 0.2006, 0.2006, 0.498], ["F", "4c", 0.1997, 0.1997, 0.8291]], "relaxed_in": "r²SCAN+U (U = 2.5 eV on Fe)", "starting_structure": "a calculated one from the Alexandria database"}, "ground_state": {"method": "r²SCAN+U", "program": "dft", "energy_above_hull_meV_per_atom": 10, "magnetic_order": "antiferromagnetic", "kind_of_order_is_decided_in_this_method": false}, "notes_on_the_results": {"notes": ["Holes: 250 mₑ in the ab plane and 36.6 along c, with a harmonic mean of 85. Their density-of-states mass, with all bands and valleys, is 31.1 mₑ. At the edge's own wavevector, the next band of its spin lies 0.07 eV lower. Among the states within 0.1 eV of the edge, that vertical distance falls to zero.", "The magnetic cell is twice as large as the crystal's primitive cell. That folds the bands, so the next band can be the same one, brought from another wavevector.", "The interpolation failed our checks on a uniform k-mesh of 108 points, so these masses are from one of 350, with any finer points near the band edges.", "A check of the slopes at some points suggests that the interpolation makes the holes about 14% too heavy.", "The remaining notes are on the crystal's structure and ground state.", "The magnetic order is undecided, since the lowest states are too close to rank with confidence.", "The gap depends on the order: in r²SCAN+U and on the same k-points, another state, with a net moment of 4.0 μB per formula unit, has a gap that is 0.12 eV narrower."], "on_the_method": {"known_error": "We have no test on magnets or on bands as narrow as its holes', whose masses depend strongly on the functional and the U, and whose real carriers often hop as small polarons."}}, "run_times": {"this_property": ["r²SCAN+U single point with band energies, 12 runs (36 atoms, 96 k-points, spin-polarised): from 66 s (bands at 1 k-point) to 9.7 min (bands at 320 k-points) on 16 vCPUs, summing to 57 min.", "BoltzTraP2, band interpolation and Boltzmann transport, 2 runs (36 atoms, 6 bands): 3 s (272 irreducible k-points) and 9 s (794 irreducible k-points) on 4 vCPUs.", "Together these used 15 vCPU-hours."]}}